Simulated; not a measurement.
{"formula": "Ni2TiO4", "space_group": "Fd-3m", "property": "Raman spectrum", "method": {"name": "harmonic modes at Γ, from force constants by displacements in r²SCAN+U, and Raman tensors by perturbation theory in PBEsol, with Placzek's formula for a powder's areas at 532 nm and 300 K, off resonance", "program": "The DFT code, with our own scripts for the modes, their symmetries and their areas", "known_error": "In our tests on 11 magnets with a gap, ten of them with a U, half of 62 measured Raman lines were met within 1.2%, and nine in ten within 3.8%."}, "notes": ["Strongest means of largest area. Widths aren't calculated, and a narrow line may stand taller.", "At third order the DFT code takes a magnet only in a GGA without a U, whose gap is usually far too narrow, and the response may then be several times too large. So the lines' areas, the permittivity and any longitudinal frequency are unsettled, and nothing that rests on them counts as a value.", "Only a few kinds of bond are examined in naming a mode's motion, so it may also stretch others.", "Scattering by magnons is left out.", "The remaining notes are on the crystal's structure and ground state.", "In our tests on oxides of divalent Mn or Ni, the gap in r²SCAN with a U was mostly too narrow, by up to 1.8 eV.", "r²SCAN+U can choose the wrong magnetic order, or give one to a crystal that really has none."], "caution": "Some of these results are doubtful; see the notes after them.", "structure": {"origin_choice": 2, "cell": {"a": 8.352}, "sites": [["Ni", "16c", 0, 0, 0], ["Ti", "8b", 0.375, 0.375, 0.375], ["O", "32e", 0.2477, 0.2477, 0.2477]], "relaxed_in": "r²SCAN+U (U = 2.4 eV on Ni and 1.4 eV on Ti)", "starting_structure": "a calculated one from the Alexandria database"}, "values": {"lines_allowed_by_symmetry": 5, "strongest_line_cm-1": null, "strongest_line_percent_of_area": null, "strongest_line_efficiency_1e-9_per_cm_per_sr": null, "total_efficiency_1e-9_per_cm_per_sr": null, "lines": [{"frequency_cm-1": 217, "symmetry": "T2g", "area_percent_of_strongest": null, "kinetic_energy_and_motion": "Ti 60%, O 40%; shifts TiO₄ groups"}, {"frequency_cm-1": 324, "symmetry": "Eg", "area_percent_of_strongest": null, "kinetic_energy_and_motion": "O 100%; bends TiO₄ groups"}, {"frequency_cm-1": 489, "symmetry": "T2g", "area_percent_of_strongest": null, "kinetic_energy_and_motion": "O 94%; bends TiO₄ groups"}, {"frequency_cm-1": 633, "symmetry": "T2g", "area_percent_of_strongest": null, "kinetic_energy_and_motion": "O 67%, Ti 33%; stretches Ti–O antisymmetrically"}, {"frequency_cm-1": 766, "symmetry": "A1g", "area_percent_of_strongest": null, "kinetic_energy_and_motion": "O 100%; stretches Ti–O symmetrically"}], "optical_modes_by_where_symmetry_allows_them": {"Raman": "A1g + Eg + 3T2g", "infrared": "4T1u", "neither Raman nor infrared": "2A2u + 2Eu + T1g + 2T2u"}, "mean_electronic_permittivity_in_PBEsol": null}, "ground_state": {"method": "r²SCAN+U", "program": "dft", "energy_above_hull_meV_per_atom": 3, "magnetic_order": "ferromagnetic"}, "notes_on_the_results": {"notes": ["By the unsettled areas, the line of largest area, at 766 cm⁻¹ and of symmetry A1g, has an efficiency of 5026 × 10⁻⁹ per cm and steradian, and 73% of the area of all the lines. Together, they have 6911 × 10⁻⁹ per cm and steradian.", "In the vibration at 766 cm⁻¹, with the largest move of an atom taken as 0.1 Å, the first-order changes of length include +0.10 Å for Ti–O (1.84 Å long) and −0.06 Å for Ni–O (2.07 Å long).", "With a least direct gap of only 0.89 eV in PBEsol, the Raman strengths are rough, and in our test a gap of 1.2 eV gave ZnO the wrong strongest line. They grow fast as a gap narrows, so any error in the gap shows in them, and a laser of 2.33 eV that is near the real gap, or above it, gives other strengths, by resonance.", "A separate calculation of its harmonic spectrum, by frozen waves, found no imaginary mode at its own wavevectors.", "The remaining notes are on the crystal's structure and ground state.", "The gap depends on the magnetic order: on the k-points of the final runs in r²SCAN+U, an order with opposed spins at +0.7 meV per Ni has a gap about 0.3 eV wider than the given order's."]}, "run_times": {"this_property": ["r²SCAN+U finite-difference Γ-point phonons with their ground state (14 atoms, 4×4×4 k-mesh, spin-polarised): 31 s on 16 vCPUs (AMD EPYC).", "PBEsol single point, 3 runs (14 atoms, spin-polarised): from 7 s (4×4×4 k-mesh) to 11 s (7×7×7 k-mesh) on 4 vCPUs (AMD EPYC), summing to 25 s.", "PBEsol DFPT Raman tensors and χ⁽²⁾ with their ground state (14 atoms, 4×4×4 k-mesh, 6×6×6 k-mesh for the field's response in a reduced basis, spin-polarised): 11 min on 16 vCPUs (AMD EPYC).", "PBEsol single point with band energies, 2 runs (14 atoms, 7×7×7 k-mesh, spin-polarised): 11 s (bands at 2 k-points) and 17 s (bands at 49 k-points) on 4 vCPUs (AMD EPYC).", "Together these used 3.2 vCPU-hours."]}}